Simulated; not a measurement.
{"material": "amorphous SiO₂/largely crystalline HfO₂ with an oxide layer of Mg, at 3.6×10¹⁴ cations/cm²", "family": "thinner and thicker dipole layers between amorphous silica and largely crystalline hafnia", "design": {"dopant": "Mg", "codopant": null, "share": 50, "cations": 4}, "added_cations_1e14_per_cm2": {"Mg": 3.63}, "method": "Learned potentials made this structure. NEP89 quenched the two films, and PET-MAD relaxed them, and then, with every mass set to 25 u, melted the middle of the stack at 5000 K, held it at 3200 K for 4.5 ps, cooled it to 1400 K in 9 ps and then to 100 K, and relaxed it. r²SCAN at 500 eV (PAW, Γ point, dipole correction) then relaxed it for up to 12 steps, towards 0.12 eV/Å. Atoms tagged 0 stayed where the potentials put them, and those tagged 2 moved as one body. The undoped stacks' and crystalline oxides' values were calculated beforehand in the DFT code, with the same PAW files. A threshold shift is the vacuum step of a blank, which is the same stack with a layer of HfO₂, less this stack's. The blank's layer has as many cations as this one. What HSE06 adds to the blank is taken from a blank with eight. No cell was tested for whether bonds still join the silica to the hafnia.", "check_against_measurements": "At this dose the method failed its check. With La, Al and Y, mean shifts from the blank were 0.165 V off, where predicting no shift gives 0.166, though the three came out in the measured order. From the stack with no layer, which wasn't the check's zero, they were 0.05 V off. The measured values were interpolated or scaled from other doses, and the other elements and quantities are unchecked at this one. Measured with Mg alone, in other stacks: −0.2 V (Ritzenthaler et al., ICICDT 2015) and −0.5 V (Sato et al., VLSI Symposium 2008), both at unknown doses.", "limits": "There is no silicon channel, gate metal or fixed charge, and the layer was put at the interface by hand. The potentials have no explicit long-range electrostatics. PET-MAD's energies favour large dipoles more than r²SCAN's do, so it probably exaggerates differences between layers. The slab's free faces can set its gap. The melt's height is fixed by an assumed volume for each oxide, which the added thickness mostly repeats.", "note": "This is one small glass. Its step scatters from glass to glass by 0.6 to 1.2 V, depending on the layer, so only the mean of many is a prediction. A state's shares are as the DFT code divides it among the atoms, and another division would give other shares.", "zero_of_the_shifts": "The blank only adds HfO₂ to HfO₂, which should shift nothing, yet its vacuum step lies 0.21 ± 0.05 V from that of the stack with no layer, for an unknown cause. So the zero of these shifts is unsure by about that much, and those from the blank were mostly more negative than the measured ones.", "threshold_shift_of_all_cells_V": {"mean": -0.235, "standard_error": 0.078, "cells": 127, "mean_from_the_stack_with_no_layer": -0.021}, "r2SCAN": {"vacuum_step_hafnia_less_silica_eV": -1.464, "slab_gap_eV": 4.085, "highest_filled_state_shares": {"O": 0.94, "Si": 0.04, "Hf": 0.0, "Mg": 0.02}, "lowest_empty_state_shares": {"O": 0.39, "Si": 0.0, "Hf": 0.61, "Mg": 0.0}, "threshold_shift_V": 0.772, "largest_force_left_eV_per_angstrom": 0.108, "dopants": {"Mg": {"effective_coordination_number": 3.83, "oxygen_bond_angstrom": 2.008, "share_of_its_oxygens_on_Si": 0.6, "share_of_its_oxygens_on_Hf": 0.53}}, "Si_O_Si_bridges": 41, "oxygens_on_one_Si": 14, "O_O_bonds": 0}, "structure_from_the_learned_potentials": {"cell_angstrom": [10.5, 10.5, 27.0], "elements": "O Si O O Si O O O O O O O Si Si O O Si Si O O Si O O O O O O Si Si O Si Si O Si Si Si O Si O O O Si Si O O O O O Si Si O O Si Si O O O O O O Si O O O O Si O O O O Si O O O O Hf O O Hf O O O O O O O Hf O O O O O O Hf O O O O Hf O O O Hf Hf O O Hf Hf O O O O O O O O Hf O Hf O Hf Hf O Hf O Hf O Hf O Hf Hf O Hf O O Hf O Hf Hf O O Hf O Hf Mg Mg Mg Mg O O O O", "tags": "11101010001001110000010010011111101100010101111100010010000101001011001012222211221111222121212211221211112221111112122212222121211121212221121111111111", "positions_angstrom": [[3.25, 8.067, 13.206], [1.11, 0.141, 12.851], [1.659, 2.986, 9.125], [10.174, 3.996, 5.055], [5.136, 2.797, 11.108], [6.128, 1.006, 5.532], [5.706, 1.72, 10.039], [4.032, 7.667, 8.156], [0.287, 7.834, 7.37], [8.171, 8.088, 7.72], [8.402, 2.437, 11.717], [9.475, 1.37, 5.446], [5.433, 10.312, 6.427], [2.835, 4.084, 9.205], [10.073, 8.75, 9.678], [8.564, 10.284, 11.328], [9.619, 8.668, 8.12], [2.504, 10.096, 6.688], [2.319, 4.42, 5.433], [2.261, 8.677, 5.886], [0.765, 8.012, 5.826], [7.4, 6.891, 9.919], [1.303, 0.606, 6.315], [10.314, 9.224, 5.215], [8.952, 7.712, 11.759], [5.412, 8.695, 6.109], [7.575, 3.194, 5.356], [2.683, 7.02, 12.129], [7.98, 9.295, 14.901], [4.914, 6.209, 9.998], [7.849, 6.525, 11.448], [8.772, 1.294, 10.715], [9.992, 4.106, 9.694], [4.936, 7.294, 6.852], [5.234, 5.66, 11.495], [0.476, 2.931, 10.236], [6.409, 2.52, 7.659], [6.594, 1.3, 8.72], [6.242, 6.45, 7.299], [3.725, 3.415, 10.394], [8.523, 5.543, 8.278], [9.576, 9.071, 11.187], [10.264, 0.127, 6.099], [8.069, 1.18, 9.26], [0.945, 3.331, 11.723], [7.221, 0.115, 14.354], [6.384, 6.578, 12.187], [8.687, 8.08, 14.146], [9.132, 2.937, 5.763], [0.816, 5.0, 5.687], [6.099, 10.469, 7.91], [2.444, 5.648, 9.522], [6.217, 2.586, 6.034], [9.75, 4.507, 8.152], [1.761, 10.106, 14.247], [9.269, 3.171, 7.367], [0.504, 5.069, 7.285], [4.152, 6.164, 5.975], [0.719, 6.55, 5.122], [2.885, 7.86, 10.638], [3.755, 4.588, 6.206], [6.89, 8.69, 15.978], [2.544, 9.824, 8.28], [3.454, 4.271, 7.77], [0.426, 9.369, 12.036], [7.463, 6.754, 8.292], [4.574, 2.238, 12.478], [10.357, 1.428, 10.232], [3.888, 0.28, 6.286], [4.923, 3.544, 5.707], [3.539, 6.869, 9.471], [9.679, 10.195, 7.562], [1.224, 9.674, 16.652], [2.737, 2.466, 19.925], [0.011, 2.458, 20.12], [4.141, 7.708, 20.415], [2.769, 0.709, 21.876], [8.02, 0.71, 21.877], [8.145, 2.281, 17.701], [9.186, 7.867, 18.239], [0.005, 5.954, 20.124], [8.015, 4.209, 21.891], [10.204, 4.665, 14.26], [6.364, 5.852, 16.694], [2.151, 0.642, 11.723], [3.965, 9.189, 16.209], [9.388, 4.205, 20.416], [2.765, 4.206, 21.886], [0.33, 0.703, 21.935], [7.06, 2.902, 16.118], [2.728, 5.952, 19.928], [4.321, 2.079, 15.977], [7.978, 5.952, 19.93], [5.355, 7.542, 16.728], [7.987, 2.468, 19.93], [0.011, 9.453, 20.117], [5.938, 4.206, 11.339], [0.796, 7.392, 14.971], [1.478, 2.457, 21.508], [8.017, 7.706, 21.881], [9.341, 6.112, 16.36], [5.576, 7.712, 21.945], [2.744, 5.936, 17.726], [2.551, 8.319, 14.99], [3.641, 0.665, 18.298], [1.444, 4.582, 17.066], [4.141, 4.209, 20.415], [6.729, 2.46, 21.512], [5.257, 9.457, 20.124], [8.758, 5.407, 12.187], [9.14, 0.625, 18.334], [3.761, 5.766, 12.201], [9.576, 2.328, 16.24], [1.592, 1.941, 16.435], [1.566, 7.538, 17.841], [0.326, 7.706, 21.94], [6.082, 1.376, 15.565], [5.581, 0.709, 21.938], [9.393, 7.704, 20.413], [5.574, 4.209, 21.944], [7.929, 6.161, 17.807], [4.146, 0.711, 20.412], [2.765, 7.705, 21.883], [6.725, 5.958, 21.516], [5.262, 2.461, 20.123], [7.878, 9.467, 17.835], [5.254, 5.96, 20.129], [2.757, 9.326, 17.871], [2.735, 9.456, 19.927], [10.212, 4.306, 16.236], [10.038, 6.612, 13.568], [6.731, 0.662, 17.336], [1.477, 9.453, 21.508], [9.147, 9.785, 16.019], [7.987, 9.456, 19.928], [0.332, 0.713, 15.625], [0.323, 4.204, 21.942], [9.398, 0.705, 20.41], [6.727, 9.457, 21.51], [6.664, 7.854, 18.282], [8.916, 4.203, 18.108], [1.473, 5.953, 21.512], [3.878, 4.231, 18.254], [3.16, 2.45, 17.491], [10.473, 7.897, 16.727], [9.6, 3.606, 12.646], [2.701, 2.502, 12.092], [2.107, 9.86, 10.104], [3.57, 6.627, 15.978], [4.046, 7.669, 18.331], [1.159, 6.594, 12.366], [0.097, 1.193, 13.592]]}, "structure_after_r2SCAN": {"cell_angstrom": [10.5, 10.5, 27.0], "elements": "O Si O O Si O O O O O O O Si Si O O Si Si O O Si O O O O O O Si Si O Si Si O Si Si Si O Si O O O Si Si O O O O O Si Si O O Si Si O O O O O O Si O O O O Si O O O O Si O O O O Hf O O Hf O O O O O O O Hf O O O O O O Hf O O O O Hf O O O Hf Hf O O Hf Hf O O O O O O O O Hf O Hf O Hf Hf O Hf O Hf O Hf O Hf Hf O Hf O O Hf O Hf Hf O O Hf O Hf Mg Mg Mg Mg O O O O", "tags": "11101010001001110000010010011111101100010101111100010010000101001011001012222211221111222121212211221211112221111112122212222121211121212221121111111111", "positions_angstrom": [[3.253, 8.047, 13.226], [1.125, 0.129, 12.864], [1.669, 2.977, 9.123], [10.174, 3.996, 5.055], [5.142, 2.806, 11.096], [6.128, 1.006, 5.532], [5.706, 1.723, 10.033], [4.032, 7.667, 8.156], [0.287, 7.834, 7.37], [8.171, 8.088, 7.72], [8.428, 2.449, 11.705], [9.475, 1.37, 5.446], [5.433, 10.312, 6.427], [2.835, 4.087, 9.203], [10.055, 8.747, 9.682], [8.57, 10.3, 11.327], [9.619, 8.668, 8.12], [2.504, 10.096, 6.688], [2.319, 4.42, 5.433], [2.261, 8.677, 5.886], [0.765, 8.012, 5.826], [7.399, 6.886, 9.921], [1.303, 0.606, 6.315], [10.314, 9.224, 5.215], [8.929, 7.736, 11.77], [5.412, 8.695, 6.109], [7.575, 3.194, 5.356], [2.69, 7.018, 12.131], [8.011, 9.305, 14.919], [4.914, 6.219, 10.001], [7.844, 6.542, 11.454], [8.782, 1.301, 10.704], [10.005, 4.103, 9.689], [4.936, 7.294, 6.852], [5.239, 5.667, 11.494], [0.485, 2.928, 10.228], [6.409, 2.52, 7.659], [6.594, 1.3, 8.72], [6.242, 6.45, 7.299], [3.73, 3.418, 10.385], [8.523, 5.543, 8.278], [9.571, 9.08, 11.19], [10.264, 0.127, 6.099], [8.071, 1.18, 9.256], [0.955, 3.326, 11.714], [7.25, 0.111, 14.364], [6.38, 6.59, 12.198], [8.723, 8.098, 14.155], [9.132, 2.937, 5.763], [0.816, 5.0, 5.687], [6.099, 10.469, 7.91], [2.442, 5.649, 9.527], [6.217, 2.586, 6.034], [9.75, 4.507, 8.152], [1.774, 10.073, 14.251], [9.269, 3.171, 7.367], [0.504, 5.069, 7.285], [4.152, 6.164, 5.975], [0.719, 6.55, 5.122], [2.893, 7.859, 10.647], [3.755, 4.588, 6.206], [6.94, 8.67, 15.994], [2.544, 9.824, 8.28], [3.454, 4.271, 7.77], [0.411, 9.372, 12.056], [7.463, 6.754, 8.292], [4.584, 2.236, 12.463], [10.366, 1.425, 10.227], [3.888, 0.28, 6.286], [4.923, 3.544, 5.707], [3.538, 6.869, 9.471], [9.679, 10.195, 7.562], [1.25, 9.65, 16.654], [2.722, 2.466, 19.946], [-0.004, 2.458, 20.141], [4.126, 7.707, 20.436], [2.754, 0.709, 21.897], [8.006, 0.71, 21.898], [8.184, 2.274, 17.706], [9.191, 7.876, 18.252], [-0.01, 5.954, 20.145], [8.0, 4.209, 21.912], [10.204, 4.673, 14.268], [6.372, 5.839, 16.726], [2.17, 0.62, 11.735], [3.984, 9.176, 16.214], [9.373, 4.205, 20.437], [2.75, 4.206, 21.907], [0.315, 0.703, 21.956], [7.158, 2.902, 16.081], [2.714, 5.952, 19.949], [4.382, 2.12, 16.028], [7.963, 5.952, 19.951], [5.38, 7.537, 16.741], [7.973, 2.468, 19.951], [-0.003, 9.453, 20.138], [5.939, 4.215, 11.326], [0.81, 7.366, 14.98], [1.464, 2.457, 21.529], [8.003, 7.705, 21.902], [9.336, 6.12, 16.378], [5.562, 7.712, 21.966], [2.749, 5.927, 17.731], [2.56, 8.285, 15.013], [3.67, 0.655, 18.32], [1.449, 4.582, 17.045], [4.126, 4.209, 20.436], [6.715, 2.46, 21.533], [5.243, 9.457, 20.145], [8.753, 5.422, 12.191], [9.151, 0.613, 18.359], [3.764, 5.763, 12.198], [9.659, 2.322, 16.305], [1.668, 1.895, 16.445], [1.585, 7.53, 17.845], [0.312, 7.706, 21.961], [6.124, 1.407, 15.555], [5.566, 0.709, 21.959], [9.378, 7.703, 20.434], [5.559, 4.209, 21.965], [7.935, 6.165, 17.829], [4.132, 0.71, 20.433], [2.751, 7.705, 21.904], [6.71, 5.958, 21.537], [5.247, 2.461, 20.144], [7.889, 9.473, 17.854], [5.239, 5.96, 20.15], [2.785, 9.326, 17.882], [2.72, 9.456, 19.948], [10.205, 4.319, 16.244], [10.047, 6.614, 13.57], [6.761, 0.673, 17.315], [1.463, 9.453, 21.529], [9.175, 9.795, 16.038], [7.972, 9.456, 19.949], [0.38, 0.704, 15.64], [0.309, 4.204, 21.963], [9.383, 0.705, 20.431], [6.713, 9.457, 21.531], [6.657, 7.865, 18.299], [8.916, 4.211, 18.125], [1.459, 5.953, 21.533], [3.881, 4.24, 18.286], [3.197, 2.445, 17.527], [10.489, 7.892, 16.745], [9.611, 3.633, 12.636], [2.708, 2.49, 12.08], [2.159, 9.857, 10.113], [3.59, 6.61, 15.992], [4.056, 7.663, 18.346], [1.163, 6.599, 12.357], [0.142, 1.207, 13.612]]}, "run_times": ["melt and quench of 2 cells with the learned potential PET-MAD, 64 runs (152 atoms): 2,771 to 5,399 s each on 4 vCPUs (AMD EPYC, Intel Xeon).", "r²SCAN relaxation, 128 runs (152 atoms): 72 to 537 s each on 16 vCPUs (AMD EPYC, Intel Xeon).", "HSE06 single point, 4 runs (152 atoms): 340 to 747 s each on 16 vCPUs (AMD EPYC, Intel Xeon)."]}